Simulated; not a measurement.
{"formula": "Cd2ZnTe3", "space_group": "Cc", "property": "point defect", "of": {"defect": "Te on Cd's site", "site": ["Cd", "4a", 0.0022, 0.2542, 0.4994]}, "method": {"name": "HSE06 supercell at one k-point, with the atoms held where r²SCAN+rVV10 left them after a search in PBEsol, and corrected for its size", "program": "VASP 6.6.1, with our DFT code for the band gap and the permittivities, and pydefect 0.10.1 for the correction", "known_error": "This sort of defect wasn't checked systematically, but donors' levels deeper than 0.1 eV were 0.3 eV from measured ones on average, and anion vacancies' 0.5 eV."}, "notes": ["Charges from +4 to −2 were calculated, in a supercell of 48 atoms whose images lie 11.9 Å apart. There, at one mean-value k-point, away from Γ, VASP relaxed 30 defect structures with PBEsol, and then, with r²SCAN+rVV10, the best at each charge that the defect held. A relaxation stops, often at its first step in the second functional, once it is predicted to gain under 4 meV more in the first or 8 meV in the second, and that gain is counted. One that runs out of steps may have up to 50 meV left. The size correction (after Kumagai and Oba) uses a static permittivity of 10.5 to 10.6 by axis. Of two sites it is on the one that is lowest at a charge of +4, by 0.02 eV in PBEsol. Its other charges were started only there, and on another site its levels may differ.", "Only the nearest neighbours are listed, so longer bonds may be left out.", "The remaining notes are on the crystal's structure and ground state.", "The gap in r²SCAN+rVV10 is typically 20 to 30% too narrow, by our tests.", "With spin–orbit coupling a gap in r²SCAN+rVV10 is usually too narrow, so it needn't be nearer the real one than the gap without."], "caution": "Some of these results are doubtful; see the notes after them.", "values": {"host_band_gap_eV": 1.76, "stable_charges": [2, 1, 0, -2], "further_charges_may_be_stable": true, "transition_levels": [{"charges": "+2/+1", "above_valence_band_eV": 0.16, "below_conduction_band_eV": 1.6}, {"charges": "+1/0", "above_valence_band_eV": 0.46, "below_conduction_band_eV": 1.3}, {"charges": "0/-2", "above_valence_band_eV": 1.49, "below_conduction_band_eV": 0.27}]}, "structure": {"cell": {"a": 7.791, "b": 13.542, "c": 7.771, "beta": 109.16}, "sites": [["Cd", "4a", 0, 0.0845, 0], ["Cd", "4a", 0.0022, 0.2542, 0.4994], ["Zn", "4a", 0.0006, 0.4203, 0.9987], ["Te", "4a", 0.1166, 0.4253, 0.3602], ["Te", "4a", 0.1208, 0.2601, 0.8823], ["Te", "4a", 0.1423, 0.0843, 0.3832]], "relaxed_in": "r²SCAN+rVV10", "starting_structure": "a calculated one from the Alexandria database"}, "ground_state": {"method": "r²SCAN+rVV10", "program": "our DFT code", "energy_above_hull_meV_per_atom": 4, "magnetic_order": "none"}, "notes_on_the_results": {"notes": ["VASP then ran HSE06 on five of the defect's structures and on the perfect cell, with the atoms held. Those are the states that were stable in r²SCAN or might become so, and the hybrid hasn't tested any other charge. The valence-band top is the perfect cell's highest level, moved by r²SCAN's step from its k-point to the true top, and the gap of 1.8 eV is HSE06's by our DFT code. These values leave out spin–orbit coupling, which narrows the ground state's gap by 0.26 eV.", "As the Fermi level rises through the gap, the defect's charge goes from +2 to +1, then 0, then −2. (+2/+1) lies 0.16 eV above the valence-band top and 1.60 eV below the conduction-band bottom. (+1/0) lies 0.46 eV above the valence-band top and 1.30 eV below the conduction-band bottom. (0/−2) lies 1.49 eV above the valence-band top and 0.27 eV below the conduction-band bottom. It takes more than one electron at once, but there the charge −1 lies 0.03 eV higher, so near that a negative U isn't shown.", "Counting from the valence-band top, the study from r²SCAN+rVV10's energies, in the same gap, has (+2/+1) at 0.13 eV; (+1/0) at 0.49 eV; (0/−1) at 1.39 eV; (−1/−2) at 1.42 eV.", "At a charge of +2, it has 4 Te at 2.96 to 2.99 Å, where Cd had 4 Te at 2.82 Å. At a charge of +1, with one unpaired electron and 84% of the atoms' spin on two Te, it has 4 Te at 2.91 to 3.43 Å, where Cd had 4 Te at 2.82 Å, and lies 0.7 Å off the site. At a charge of 0, it has 3 Te at 2.90 to 2.95 Å, where Cd had 4 Te at 2.82 Å (of which 1 Te is now 3.71 Å away), and lies 1.1 Å off the site. At a charge of −2, it has 2 Te at 2.85 to 3.10 Å and 2 Cd at 2.89 to 3.06 Å, where Cd had 4 Te at 2.82 Å (of which 2 Te are now 3.75 to 3.82 Å away), and lies 1.7 Å off the site, and one Te atom has moved 1.4 Å away from the defect's site.", "That near the valence-band top, and at so high a charge, (+2/+1) may not lie in the gap at all, given the error of the correction for the cell's size. That near the conduction-band bottom, and at so high a charge, (0/−2) may not lie in the gap at all, given the error of the correction for the cell's size."]}, "run_times": {"this_property": ["Our DFT code, r²SCAN single point, 2 runs (12 atoms): 16 s (3×3×3 k-mesh) and 49 s (108 k-points) on 4 vCPUs (AMD EPYC).", "Our DFT code, r²SCAN single point with band energies (12 atoms, 3×3×3 k-mesh, bands at 80 k-points): 20 s on 16 vCPUs (AMD EPYC).", "Our DFT code, r²SCAN single point with band energies, 2 runs (12 atoms): 19 s (3×3×3 k-mesh, bands at 5 k-points) and 30 s (60 k-points, bands at 4 k-points) on 4 vCPUs.", "Our DFT code, HSE06 single point (12 atoms, 36 k-points): 2.8 min on 16 vCPUs (AMD EPYC).", "Our DFT code, r²SCAN DFPT Γ-point phonons, permittivity and Born charges with their ground state (12 atoms, 4×4×4 k-mesh, 6×6×6 k-mesh for the density and further k-points of its own for the field's response): 3.5 min on 16 vCPUs (AMD EPYC).", "pydefect, finite-size charge corrections, 32 runs: 2 to 4 s each on 4 vCPUs (AMD EPYC), summing to 79 s.", "Its runs, timed or not, include those on the perfect crystal, and the semilocal search for the defect's structures."]}}